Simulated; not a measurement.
{"formula": "Y3AgGa", "space_group": "Cmcm", "property": "magnetic moments under pressure", "method": {"name": "r²SCAN, from cells of slightly less and more volume with the shape and atoms relaxed, at 0 K", "program": "dft", "known_error": "In our tests of r²SCAN on three strongly magnetic metals, the net moment's fall with pressure was within 12% of the measured one in two of them, but three times too small in YFe₂, and in 29 crystals whose d ln m/d ln V was 1 or more, another meta-GGA found no magnetic order in half, and typically differed by a factor of two in the rest."}, "notes": ["The remaining notes are on the crystal's structure and ground state.", "r²SCAN can give a metal moments that are too large, or that the real one lacks, and can choose the wrong order."], "structure": {"cell": {"a": 5.107, "b": 19.468, "c": 5.146}, "sites": [["Y", "4c", 0, 0.066, 0.25], ["Y", "4c", 0, 0.2496, 0.25], ["Y", "4c", 0, 0.4332, 0.25], ["Ag", "4c", 0, 0.6563, 0.25], ["Ga", "4c", 0, 0.8424, 0.25]], "relaxed_in": "r²SCAN", "starting_structure": "a calculated one from the Alexandria database"}, "values": {"log_moment_slope_with_log_volume": -0.63, "hydrostatic_bulk_modulus_GPa": 60.7}, "ground_state": {"method": "r²SCAN", "program": "dft", "energy_above_hull_meV_per_atom": 56, "magnetic_order": "antiferromagnetic"}, "notes_on_the_results": {"notes": ["With 2% less and more volume (steps of 0.02 in ln V), and the shape and atoms relaxed, in the same magnetic order, the pressure changes by +1.26 and −1.17 GPa, which is a bulk modulus of 60.7 GPa. Each 1% of volume changes a by 0.26%, b by 0.45% and c by 0.29%.", "The integral of the spin density's size, which is 0.27 μB per atom, changes by +1.24% when squeezed and by −1.27% when stretched, so d ln m/d ln V is −0.63."]}, "run_times": {"this_property": ["r²SCAN relaxation in a fixed cell, 7 runs (20 atoms, 168 k-points, spin-polarised): from 94 s (3 steps) to 2.9 min (2 steps) on 16 vCPUs (Intel Xeon), summing to 15 min."]}}